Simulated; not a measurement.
{"formula": "Rb2CdHf3O8", "space_group": "R3m", "property": "electric field gradients and quadrupole couplings", "method": {"name": "r²SCAN", "program": "dft", "known_error": "In our tests on 74 crystals, 83 quadrupole couplings of various elements lay typically 10% from the measured ones, and within 25% four times in five, though small ones can be far off."}, "notes": ["The gradients are for atoms at rest. Vzz is the tensor's principal value of largest size. A coupling is the size of eQVzz/h, for the isotope's tabulated quadrupole moment Q (Stone, IAEA, INDC(NDS)-0833, 2021). A site's number counts its element's sites in the structure's order.", "Spin–orbit coupling is left out, which can move the gradients at and beside Hf. In our tests it moved some heavy elements' by next to nothing, and Bi's in Bi₂Se₃ by over half.", "The remaining notes are on the crystal's structure and ground state.", "The gap in r²SCAN is typically 20 to 30% too narrow, by our tests."], "caution": "Some of these results are doubtful; see the notes after them.", "values": {"sites": {"Rb1": {"Vzz_1e21_V_per_m2": -12.7, "asymmetry": 0.0, "Vzz_axis": "along c", "isotope": "87Rb", "quadrupole_coupling_size_MHz": 41.0, "highest_NQR_line_MHz": 20.5}, "Rb2": {"Vzz_1e21_V_per_m2": -11.2, "asymmetry": 0.0, "Vzz_axis": "along c (towards a neighbouring O)", "isotope": "87Rb", "quadrupole_coupling_size_MHz": 36.2, "highest_NQR_line_MHz": 18.1}, "Cd": {"Vzz_1e21_V_per_m2": 14.1, "asymmetry": 0.0}, "Hf": {"Vzz_1e21_V_per_m2": 30.2, "asymmetry": 0.35, "isotope": "177Hf", "quadrupole_coupling_size_MHz": 2458, "highest_NQR_line_MHz": 520}, "O1": {"Vzz_1e21_V_per_m2": -2.14, "asymmetry": 0.0, "isotope": "17O", "quadrupole_coupling_size_MHz": 1.33, "highest_NQR_line_MHz": 0.398}, "O2": {"Vzz_1e21_V_per_m2": -1.75, "asymmetry": 0.0, "isotope": "17O", "quadrupole_coupling_size_MHz": 1.08, "highest_NQR_line_MHz": 0.325}, "O3": {"Vzz_1e21_V_per_m2": 1.37, "asymmetry": 0.95, "isotope": "17O", "quadrupole_coupling_size_MHz": 0.849, "highest_NQR_line_MHz": 0.226}, "O4": {"Vzz_1e21_V_per_m2": 1.56, "asymmetry": 0.66, "isotope": "17O", "quadrupole_coupling_size_MHz": 0.966, "highest_NQR_line_MHz": 0.27}}}, "structure": {"cell": {"a": 6.499, "c": 20.436}, "sites": [["Rb", "3a", 0, 0, 0], ["Rb", "3a", 0, 0, 0.3542], ["Cd", "3a", 0, 0, 0.5233], ["Hf", "9b", 0.1664, 0.8336, 0.8329], ["O", "3a", 0, 0, 0.2183], ["O", "3a", 0, 0, 0.7821], ["O", "9b", 0.1557, 0.8443, 0.1172], ["O", "9b", 0.1858, 0.8142, 0.5544]], "relaxed_in": "r²SCAN", "starting_structure": "a calculated one from the Alexandria database"}, "ground_state": {"method": "r²SCAN", "program": "dft", "energy_above_hull_meV_per_atom": 69, "magnetic_order": "none"}, "notes_on_the_results": {"notes": ["Where the asymmetry is near 1, Vzz's sign and axis say little."]}, "run_times": {"this_property": ["r²SCAN single point with electric field gradients (14 atoms, 196 k-points): 42 s on 4 vCPUs (Intel Xeon)."]}}